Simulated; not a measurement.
{"formula": "CdPH", "space_group": "Ama2", "property": "electric field gradients and quadrupole couplings", "method": {"name": "r²SCAN", "program": "dft", "known_error": "In our tests on 74 crystals, 83 quadrupole couplings of various elements lay typically 10% from the measured ones, and within 25% four times in five, though small ones can be far off."}, "notes": ["The gradients are for atoms at rest. Vzz is the tensor's principal value of largest size. A coupling is the size of eQVzz/h, for the isotope's tabulated quadrupole moment Q (Stone, IAEA, INDC(NDS)-0833, 2021).", "Our tests had no ²H."], "caution": "The crystal's structure or ground state is in some doubt; see the notes after the results.", "structure": {"cell": {"a": 6.6, "b": 5.774, "c": 5.815}, "sites": [["Cd", "4a", 0, 0, 0], ["P", "4b", 0.25, 0.2201, 0.2909], ["H", "4b", 0.25, 0.0458, 0.4631]], "relaxed_in": "r²SCAN", "starting_structure": "a calculated one from the Alexandria database"}, "values": {"sites": {"Cd": {"Vzz_1e21_V_per_m2": -5.99, "asymmetry": 0.49}, "P": {"Vzz_1e21_V_per_m2": 3.49, "asymmetry": 0.46}, "H": {"Vzz_1e21_V_per_m2": 1.77, "asymmetry": 0.02, "Vzz_axis": "towards a neighbouring P", "isotope": "2H", "quadrupole_coupling_size_MHz": 0.122, "highest_NQR_line_MHz": 0.092}}}, "ground_state": {"method": "r²SCAN", "program": "dft", "energy_above_hull_meV_per_atom": 20, "magnetic_order": "none"}, "notes_on_the_results": {"notes": ["Among the atoms of H, Vzz lies along 2 different directions.", "The remaining notes are on the crystal's structure and ground state.", "In r²SCAN, a gap as narrow as this crystal's is often half the real one, or less."]}, "run_times": {"this_property": ["r²SCAN single point with electric field gradients (6 atoms, 392 k-points): 24 s on 4 vCPUs (Intel Xeon)."]}}